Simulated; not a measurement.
{"formula": "CaY", "space_group": "R-3m", "property": "plasma frequency and Fermi velocity", "method": {"name": "r²SCAN", "program": "The DFT code and BoltzTraP2 26.3.1", "known_error": "In our tests on 28 metals, its plasma frequencies missed the measured ones by 13% in the median and were mostly too high, most of all in the magnets Fe and FeSn, at 1.7 and 2.6 times the measured."}, "notes": ["BoltzTraP2 interpolated the bands from 1064 irreducible k-points. The sums over the Fermi surface are at 300 K, without spin–orbit coupling. The plasma frequency is Drude's, unscreened. All electrons are taken to have one mean free path λ, which isn't calculated. Correlations that make electrons heavier are left out.", "These are the figures of the magnetic order that is given, and can change much with that order.", "The remaining notes are on the crystal's structure and ground state.", "r²SCAN can give a metal moments that are too large, or that the real one lacks, and can choose the wrong order."], "caution": "The crystal's structure or ground state is in some doubt; see the notes after the results.", "values": {"plasma_frequency_eV": 2.42, "rms_fermi_velocity_1e5_m_per_s": 3.26, "resistivity_times_mean_free_path_1e-16_ohm_m2": 29.3, "lowest_plasma_frequency_eV": 2.17, "highest_plasma_frequency_eV": 2.54, "resistivity_times_mean_free_path_along_best_axis_1e-16_ohm_m2": 27.1, "resistivity_times_mean_free_path_along_worst_axis_1e-16_ohm_m2": 34.9, "spin_polarisation_of_current_percent": -20}, "structure": {"cell": {"a": 3.743, "c": 37.012}, "sites": [["Ca", "6c", 0, 0, 0.2116], ["Y", "6c", 0, 0, 0.3713]], "relaxed_in": "r²SCAN", "starting_structure": "a calculated one from the Alexandria database"}, "ground_state": {"method": "r²SCAN", "program": "dft", "energy_above_hull_meV_per_atom": 45, "magnetic_order": "ferromagnetic", "kind_of_order_is_decided_in_this_method": false}, "notes_on_the_results": {"notes": ["The plasma frequency is 2.54 eV in the ab plane and 2.17 along c, with a root mean square of 2.42.", "The resistivity times λ is 27.1 × 10⁻¹⁶ Ω m² in the ab plane and 34.9 along c, with a harmonic mean of 29.3.", "The mean plasma frequency is 1.53 eV for the majority spin and 1.87 eV for the minority spin, which add in squares. In these sums the two spins have 0.36 and 0.43 states per eV and atom, with root-mean-square velocities of 3.06 and 3.41 × 10⁵ m/s. With one relaxation time, the current's spin polarisation is 20%, in favour of the minority spin.", "The remaining notes are on the crystal's structure and ground state.", "The magnetic order is undecided, since the lowest states are too close to rank with confidence."]}, "run_times": {"this_property": ["r²SCAN single point with band energies, 7 runs (4 atoms, 1,568 k-points, spin-polarised): from 24 s (bands at 72 k-points) to 37 s (bands at 1,064 k-points) on 16 vCPUs (AMD EPYC), summing to 3.5 min.", "BoltzTraP2, band interpolation and Boltzmann transport, 4 runs (4 atoms, 11 bands): from 5 s (72 irreducible k-points) to 10 s (1,064 irreducible k-points) on 4 vCPUs (AMD EPYC), summing to 27 s.", "Together these used 58 vCPU-minutes."]}}